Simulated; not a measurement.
{"formula": "La2CoNi", "space_group": "P2_1/m", "property": "plasma frequency and Fermi velocity", "method": {"name": "r²SCAN", "program": "The DFT code and BoltzTraP2 26.3.1", "known_error": "In our tests on 28 metals, its plasma frequencies missed the measured ones by 13% in the median and were mostly too high, most of all in the magnets Fe and FeSn, at 1.7 and 2.6 times the measured."}, "notes": ["BoltzTraP2 interpolated the bands from 3008 irreducible k-points. The sums over the Fermi surface are at 300 K, without spin–orbit coupling. The plasma frequency is Drude's, unscreened. All electrons are taken to have one mean free path λ, which isn't calculated. Correlations that make electrons heavier are left out.", "These are the figures of the magnetic order that is given, and can change much with that order.", "The remaining notes are on the crystal's structure and ground state.", "r²SCAN puts the magnetic metals Cr, Fe and Co too low in energy beside many of their compounds, so one that has been made can seem unstable, most of all where that element is among its competing phases."], "caution": "The crystal's structure or ground state is in some doubt; see the notes after the results.", "structure": {"cell": {"a": 6.444, "b": 3.897, "c": 7.958, "beta": 108.01}, "sites": [["La", "2e", 0.2297, 0.25, 0.4304], ["La", "2e", 0.2293, 0.25, 0.9322], ["Co", "2e", 0.6078, 0.25, 0.7772], ["Ni", "2e", 0.6227, 0.25, 0.2818]], "relaxed_in": "r²SCAN", "starting_structure": "a calculated one from the Alexandria database"}, "values": {"plasma_frequency_eV": 2.18, "rms_fermi_velocity_1e5_m_per_s": 2.43, "resistivity_times_mean_free_path_1e-16_ohm_m2": 27.1, "lowest_plasma_frequency_eV": 1.19, "highest_plasma_frequency_eV": 3.04, "resistivity_times_mean_free_path_along_best_axis_1e-16_ohm_m2": 14.5, "resistivity_times_mean_free_path_along_worst_axis_1e-16_ohm_m2": 86.6}, "ground_state": {"method": "r²SCAN", "program": "dft", "energy_above_hull_meV_per_atom": 93, "magnetic_order": "antiferromagnetic"}, "notes_on_the_results": {"notes": ["The plasma frequency is 3.04 eV along b, 1.91 at 6° from c and 1.19 at 6° from the normal to the bc plane, with a root mean square of 2.18. On their own k-mesh, these sums have 0.73 states per eV and atom at the Fermi level.", "The resistivity times λ is 14.5 × 10⁻¹⁶ Ω m² along b, 33.3 at 5° from c and 86.6 at 5° from the normal to the bc plane, with a harmonic mean of 27.1.", "The remaining notes are on the crystal's structure and ground state.", "Only some starts reach its moments, and DFT often gives such a metal moments that the real one lacks, so this one's may not be real."]}, "run_times": {"this_property": ["r²SCAN single point with band energies, 19 runs (16 atoms, 240 k-points, spin-polarised): from 54 s (bands at 56 k-points) to 3.2 min (bands at 376 k-points) on 16 vCPUs, summing to 36 min.", "BoltzTraP2, band interpolation and Boltzmann transport, 5 runs (16 atoms, 22 bands): from 7 s (56 irreducible k-points) to 62 s (3,008 irreducible k-points) on 4 vCPUs (AMD EPYC), summing to 97 s.", "Together these used 9.6 vCPU-hours."]}}